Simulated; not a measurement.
{"formula": "PaTcO5", "space_group": "C2/c", "property": "plasma frequency and Fermi velocity", "method": {"name": "r²SCAN", "program": "The DFT code and BoltzTraP2 26.3.1", "known_error": "In our tests on 28 metals, its plasma frequencies missed the measured ones by 13% in the median and were mostly too high, most of all in the magnets Fe and FeSn, at 1.7 and 2.6 times the measured."}, "notes": ["BoltzTraP2 interpolated the bands from 846 irreducible k-points. The sums over the Fermi surface are at 300 K, without spin–orbit coupling. The plasma frequency is Drude's, unscreened. All electrons are taken to have one mean free path λ, which isn't calculated. Correlations that make electrons heavier are left out.", "In reality an actinide's 5f bands are much changed by spin–orbit coupling and by correlation, which are left out, so these figures are only a rough guide wherever those bands reach the Fermi level.", "These are the figures of the magnetic order that is given, and can change much with that order.", "The remaining notes are on the crystal's structure and ground state.", "Few compounds of Pa have been made, so a missing competing phase is likelier than usual.", "Without a U, r²SCAN can turn an insulating oxide or halide with moments into a metal.", "r²SCAN can give a metal moments that are too large, or that the real one lacks, and can choose the wrong order."], "caution": "Some of these results are doubtful; see the notes after them.", "values": {"plasma_frequency_eV": 1.2, "rms_fermi_velocity_1e5_m_per_s": 1.58, "resistivity_times_mean_free_path_1e-16_ohm_m2": 59.7, "lowest_plasma_frequency_eV": 1.0, "highest_plasma_frequency_eV": 1.39, "resistivity_times_mean_free_path_along_best_axis_1e-16_ohm_m2": 44.8, "resistivity_times_mean_free_path_along_worst_axis_1e-16_ohm_m2": 80.0, "spin_polarisation_of_current_percent": 100}, "structure": {"cell": {"a": 8.758, "b": 6.445, "c": 7.49, "beta": 115.13}, "sites": [["Pa", "4e", 0, 0.4561, 0.25], ["Tc", "4a", 0, 0, 0], ["O", "4e", 0, 0.0831, 0.25], ["O", "8f", 0.0123, 0.2995, 0.9676], ["O", "8f", 0.2407, 0.023, 0.6239]], "relaxed_in": "r²SCAN", "starting_structure": "a calculated one from the Alexandria database"}, "ground_state": {"method": "r²SCAN", "program": "dft", "energy_above_hull_meV_per_atom": 46, "magnetic_order": "ferromagnetic"}, "notes_on_the_results": {"notes": ["The plasma frequency is 1.39 eV at 9° from [10−1], 1.17 at 18° from [101] and 1.00 along b, with a root mean square of 1.20.", "The resistivity times λ is 44.8 × 10⁻¹⁶ Ω m² at 11° from a, 65.0 at 11° from the normal to the ab plane and 80.0 along b, with a harmonic mean of 59.7.", "The mean plasma frequency is 1.20 eV for the majority spin and 0.00 eV for the minority spin, which add in squares. In these sums the two spins have 0.30 and 0.00 states per eV and atom. With one relaxation time, the current's spin polarisation is 100%, in favour of the majority spin.", "In this method it has few carriers, whose number rests on a slight overlap of the bands, so these figures are only rough."]}, "run_times": {"this_property": ["r²SCAN single point with band energies, 6 runs (14 atoms, 768 k-points, spin-polarised): from 55 s (bands at 423 k-points) to 1.8 min (bands at 320 k-points) on 16 vCPUs (Intel Xeon), summing to 7.3 min.", "BoltzTraP2, band interpolation and Boltzmann transport, 3 runs (14 atoms, 6 bands): from 2 s (112 irreducible k-points) to 5 s (846 irreducible k-points) on 4 vCPUs (AMD EPYC), summing to 10 s.", "Together these used 2.0 vCPU-hours."]}}